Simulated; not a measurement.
{"formula": "BaCa2MgRh", "space_group": "P4/mmm", "property": "orbital make-up of the electronic states", "method": {"name": "r²SCAN, with Löwdin's projections of the states", "program": "our DFT code", "known_error": "In our tests on 61 crystals, our DFT code and VASP agreed within 0.05 eV on a centre and 1 point on a share nine times in ten, but another choice of orbitals often changes a share by 10 to 60% of itself, and typically moves a centre by 0.1 eV, or by 0.3 for an early metal's d and 0.7 for a metal's p."}, "notes": ["Our DFT code projects the states on free atoms' orbitals, made orthogonal by Löwdin's method, and our own script averages over energy, so counts and shares are approximate.", "A shell's centre is the mean energy of the middle 80% of its filled states, over all its element's atoms, and its marks are the means around their 10% and 90% points. Its count includes its share of the bonds, so a formally empty shell has one too.", "Energies are from the Fermi level, and states are counted down to −12 eV, or −17 for Ba 5p. A shell may have gaps between its marks, so its centre is a mean and needn't be a level. Weight in a distant band can pull a mark far out, and the centre too.", "Densities of states are of both spins, and are converged to about 5%, except beside narrow peaks and in dips. Those at the Fermi level are averaged over about 0.1 eV, so beside a steep edge they take in its tail.", "The rest of the states lies in shells that aren't named, such as most elements' outer s, or in no orbital, as between the atoms. Most metals' empty p shells aren't projected on, so their neighbours' counts and shares take in part of that weight.", "The empty d shells of Ba and Ca are projected on for the shares, and not for the counts.", "The d shells of Ba and Ca are wide enough to take in part of the neighbours' states, so their weight at the Fermi level can be too high.", "These states are calculated without spin–orbit coupling, which would split Ba 5p.", "The remaining notes are on the crystal's structure and ground state.", "r²SCAN can give a metal moments that are too large, or that the real one lacks, and can choose the wrong order."], "caution": "The crystal's structure or ground state is in some doubt; see the notes after the results.", "values": {"filled_shells": {"Ba 5p": {"electrons_per_atom": 6.0, "centre_eV": -14.6, "lower_mark_eV": -14.7, "upper_mark_eV": -14.5}, "Rh 4d": {"electrons_per_atom": 9.1, "centre_eV": -1.89, "lower_mark_eV": -2.2, "upper_mark_eV": -1.4}}, "states_at_the_fermi_level_per_eV_per_atom": 0.74, "mean_states_per_eV_per_atom_in_ranges_from_the_fermi_level": {"−1.5 to 0 eV": 0.64, "−0.3 to 0 eV": 0.68, "0 to 0.3 eV": 0.68, "0 to 1.5 eV": 0.77}, "shares_at_the_fermi_level_percent": {"Ba 5d": 35, "Ca 3d": 24, "Rh 4d": 6, "the rest": 34}, "states_at_the_fermi_level_per_eV_per_atom_of_its_element": {"Ba 5d": 1.3, "Ca 3d": 0.45, "Rh 4d": 0.24}}, "structure": {"cell": {"a": 5.54, "c": 5.364}, "sites": [["Ba", "1a", 0, 0, 0], ["Ca", "2e", 0, 0.5, 0.5], ["Mg", "1c", 0.5, 0.5, 0], ["Rh", "1d", 0.5, 0.5, 0.5]], "relaxed_in": "r²SCAN", "starting_structure": "a calculated one from the Alexandria database"}, "ground_state": {"method": "r²SCAN", "program": "our DFT code", "energy_above_hull_meV_per_atom": 59, "magnetic_order": "ferromagnetic", "kind_of_order_is_decided_in_this_method": false}, "notes_on_the_results": {"notes": ["Within 1.5 eV of the Fermi level the density of states, per eV and atom and averaged over about 0.1 eV, is highest (1.57) at the upper end of that range. Within 1.5 eV of the Fermi level it is lowest (0.46) at −0.55 eV.", "The remaining notes are on the crystal's structure and ground state.", "The magnetic order is undecided, since the lowest states are too close to rank with confidence."]}, "run_times": {"this_property": ["Our DFT code, r²SCAN single point with density of states, 4 runs (5 atoms, 7×7×7 k-mesh, 12×12×12 k-mesh for the density of states, spin-polarised): 27 to 46 s each on 16 vCPUs (AMD EPYC), summing to 2.3 min.", "Of these, the runs added for the analysis of the shells (methods run: r²SCAN) used 17 vCPU-minutes.", "Of these, the runs added for the analysis of the Fermi level (methods run: r²SCAN) used 19 vCPU-minutes.", "A calculation may also rest on runs that weren't added for it."]}}